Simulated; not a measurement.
{"formula": "Cu2MgO4", "space_group": "I4_1/a", "property": "point defect", "of": {"defect": "Sc on Mg's site"}, "method": {"name": "HSE06 supercell at one k-point, with the atoms held where r²SCAN left them after a search in PBEsol, and corrected for its size", "program": "VASP 6.6.1, with our DFT code for the band gap and the permittivities, and pydefect 0.10.1 for the correction"}, "notes": ["Charges from +1 to −1 were calculated, in a supercell of 84 atoms whose images lie 9.7 Å apart. There, at one mean-value k-point, away from Γ, VASP relaxed ten defect structures with PBEsol, and then, with r²SCAN, the best at each charge that the defect held. A relaxation stops, often at its first step in the second functional, once it is predicted to gain under 4 meV more in the first or 8 meV in the second, and that gain is counted. One that runs out of steps may have up to 50 meV left. The size correction (after Kumagai and Oba) uses a static permittivity of 11 to 24 by axis.", "Only the nearest neighbours are listed, so longer bonds may be left out.", "A shallow level's depth isn't the hybrid's own, since the model takes its mass and permittivity from the study in r²SCAN.", "The remaining notes are on the crystal's structure and ground state.", "In our tests on oxides and fluorides of Cu or Ag that is beyond divalent, the gap in r²SCAN was typically 45 to 65% narrower than HSE06's, which may itself be too wide."], "caution": "Some of these results are doubtful; see the notes after them.", "structure": {"origin_choice": 2, "cell": {"a": 5.368, "c": 9.313}, "sites": [["Cu", "8c", 0, 0, 0], ["Mg", "4b", 0, 0.25, 0.625], ["O", "16f", 0.1569, 0.0468, 0.8272]], "relaxed_in": "r²SCAN", "starting_structure": "a calculated one from the Alexandria database"}, "values": {"host_band_gap_eV": 2.12, "stable_charges": [1, 0], "transition_levels": [{"charges": "+1/0", "above_valence_band_eV": 2.0, "below_conduction_band_eV": 0.12, "kind": "shallow donor"}]}, "ground_state": {"method": "r²SCAN", "program": "our DFT code", "energy_above_hull_meV_per_atom": 12, "magnetic_order": "none"}, "notes_on_the_results": {"notes": ["VASP then ran HSE06 on two of the defect's structures and on the perfect cell, with the atoms held. Those are the states that were stable in r²SCAN or might become so, with any other spin that lay lowest in PBEsol but that neither of the two could hold, and the hybrid hasn't tested any other charge. The valence-band top is the perfect cell's highest level, moved by r²SCAN's step from its k-point to the true top, and the gap of 2.1 eV is HSE06's by our DFT code.", "As the Fermi level rises through the gap, the defect's charge goes from +1 to 0. (+1/0) is shallow: no deeper state of its electron was found, and a hydrogen-like model with a calculated band mass of 1.9 free-electron masses binds it by roughly 0.12 eV. No negative state was found to be stable in the gap.", "Counting from the valence-band top, the study from r²SCAN's energies, in the same gap, has (+1/0) shallow, about 0.12 eV from the conduction-band bottom by a hydrogen-like model.", "At a charge of +1, it has 8 O at 2.19 to 2.29 Å, where Mg had 8 O at 2.19 to 2.33 Å.", "In HSE06 some of the charge is in a band at a charge of 0, so that state is left out.", "Where Sc has a partly filled d or f shell, its levels are less sure, since its structures and spins come from semilocal functionals, and a hybrid too can misplace such a shell. At a charge of −1 the extra electrons spread widely from each of the search's usual starting structures that settled in PBEsol, whose conduction band lies too low. So four distorted starting structures were relaxed again at a k-point where that band lies 0.20 eV higher. None gave a settled structure with those electrons localised in the gap. A DX centre isn't ruled out.", "These further numbers aren't settled. A state at a charge of 0 isn't counted, since some of the charge is in a band. If it is counted, then by HSE06's own states, at +1 and 0, (+1/0) lies 0.26 eV below the conduction-band bottom. The energy of so spread an electron depends on the cell. At its one k-point, the perfect crystal's lowest empty level lies 0.06 eV above the conduction-band bottom, and the electron gains up to 0.16 eV by exchange with itself."], "on_the_method": {"known_error": "Twenty donors' levels were 0.13 eV from measured ones on average, but the eight deeper than 0.1 eV were 0.3 off and the worst 1.2."}}, "run_times": {"this_property": ["Our DFT code, r²SCAN single point (14 atoms, 75 k-points): 3 s on 4 vCPUs (AMD EPYC).", "Our DFT code, HSE06 single point with band energies (14 atoms, 5×5×5 k-mesh, bands at 1 k-point): 47 s on 16 vCPUs (Intel Xeon).", "Our DFT code, r²SCAN single point with band energies (14 atoms, 128 k-points, bands at 4 k-points): 4 s on 4 vCPUs (AMD EPYC).", "Our DFT code, r²SCAN DFPT Γ-point phonons, permittivity and Born charges with their ground state (14 atoms, 6×6×6 k-mesh, further k-points of its own for the field's response): 47 s on 16 vCPUs (AMD EPYC).", "pydefect, finite-size charge corrections, 10 runs: 2 to 3 s each on 4 vCPUs, summing to 21 s.", "Its runs, timed or not, include those on the perfect crystal, and the semilocal search for the defect's structures."]}}